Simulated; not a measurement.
{"material": "amorphous B₀.₆Ga₀.₄O₁.₅ on InAs", "family": "amorphous insulators on silicon, germanium and other cubic channels", "design": {"channel": "InAs", "host": "B", "guest": "Ga", "share": 0.4, "nitrogen": 0}, "what": "one cell of amorphous B₀.₆Ga₀.₄O₁.₅", "formula": "Ga20B30O75", "method": "Quenched from the melt with the learned potential PET-MAD, which also gave the vibrations, and relaxed with its cell in r²SCAN (our DFT code). The gap with vibrations is from one snapshot, so its difference from the gap at rest is noisy. A gap is at Γ. It passes over one filled level for every 20 anions, and up to as many empty ones that are spread over fewer than ten atoms. The optical permittivity is from r²SCAN in VASP.", "check_against_measurements": {"summary": "This method failed its check, against internal photoemission from one group on 12 channels and photoemission from seven groups on silicon. Between channels, a change in the insulator's conduction edge over the channel's valence edge was 0.68 eV off (root mean square), where 0.5 was allowed and predicting no change gives 0.70. A change of insulator was 0.69 eV off for electrons, against 0.64, and 0.87 for holes, against 0.92. Without silica, both were about twice as far off as predicting no change. Against internal photoemission, the conduction edges of insulators other than silica lay 0.5 eV too low on silicon, on average, and 0.5 eV too high on germanium. Barriers for holes were 0.7 eV too high on average, and Al₂O₃'s and HfO₂'s on silicon 0.9 to 2.3 eV too high. Nine of the alloy channels weren't compared, SiGe among them. The channel's gap, which the barrier for electrons subtracts, is unchecked, as are the density, the permittivity and the bonds.", "properties": {}}, "caveats": ["By our own rule, a cell is partly crystallised if its cations' strongest Bragg peak is over half a perfect crystal's. Glassy ones have 0.15 to 0.4 of it, and some lie between.", "The hybrid's gaps of these glasses can miss those of real films by about 2 eV either way. Silica's is 9.9 eV against a measured 8.9 (Afanas'ev and Stesmans, 2000)."], "quench_ps": 14.7, "partly_crystallised": false, "density_g_cm3": 2.963, "optical_permittivity_zz": 2.486, "gap_ev": {"r2scan": 4.176, "hse06": 5.397, "dielectric_dependent_pbe0": 7.783, "dielectric_dependent_pbe0_with_vibrations": 7.284}, "cations": {"B": {"anions_around": 3.167, "median_bond_angstrom": 1.379}, "Ga": {"anions_around": 4.55, "median_bond_angstrom": 1.88}}, "largest_force_left_ev_angstrom": 0.052, "structure_from_learned_potential": {"lattice_angstrom": [[11.859, 0.0, 0.0], [0.0, 11.859, 0.0], [0.0, 0.0, 11.859]], "sites_fractional": [["O", 0.7645, 0.7149, 0.4191], ["O", 0.4051, 0.6824, 0.2449], ["O", 0.1491, 0.0014, 0.6712], ["O", 0.6927, 0.5691, 0.6107], ["B", 0.5541, 0.3026, 0.6357], ["Ga", 0.738, 0.814, 0.0568], ["B", 0.1119, 0.9847, 0.5618], ["B", 0.6847, 0.5826, 0.094], ["O", 0.003, 0.5461, 0.4391], ["O", 0.6841, 0.8515, 0.6036], ["Ga", 0.2767, 0.0288, 0.764], ["Ga", 0.7276, 0.3307, 0.7876], ["Ga", 0.0698, 0.9363, 0.8143], ["O", 0.8504, 0.8606, 0.9701], ["O", 0.5788, 0.3285, 0.3417], ["O", 0.2833, 0.1177, 0.3933], ["O", 0.0588, 0.8869, 0.5385], ["B", 0.3919, 0.5985, 0.6985], ["B", 0.0999, 0.6099, 0.3905], ["B", 0.3653, 0.1926, 0.3579], ["O", 0.3887, 0.1074, 0.7042], ["Ga", 0.0082, 0.603, 0.5828], ["B", 0.6136, 0.2161, 0.9947], ["B", 0.3458, 0.7617, 0.3001], ["O", 0.0034, 0.4106, 0.0991], ["B", 0.3297, 0.4269, 0.1563], ["B", 0.654, 0.4374, 0.9614], ["B", 0.2799, 0.5005, 0.3461], ["O", 0.3846, 0.4849, 0.3878], ["O", 0.7052, 0.6646, 0.0089], ["O", 0.2929, 0.3725, 0.0636], ["O", 0.8686, 0.4042, 0.4838], ["O", 0.5559, 0.9062, 0.2845], ["B", 0.8389, 0.951, 0.8915], ["O", 0.2301, 0.7734, 0.2845], ["Ga", 0.5092, 0.2943, 0.2086], ["O", 0.1033, 0.7811, 0.1316], ["O", 0.571, 0.3591, 0.7346], ["B", 0.0481, 0.3088, 0.1111], ["Ga", 0.7616, 0.6193, 0.8667], ["O", 0.3855, 0.2124, 0.2493], ["O", 0.1256, 0.2439, 0.4], ["O", 0.0561, 0.3801, 0.867], ["B", 0.9331, 0.4525, 0.3976], ["B", 0.1404, 0.7321, 0.2295], ["Ga", 0.8187, 0.8503, 0.3582], ["B", 0.3923, 0.8053, 0.7756], ["O", 0.0796, 0.6377, 0.2691], ["Ga", 0.0189, 0.6961, 0.9866], ["O", 0.7366, 0.9521, 0.4387], ["O", 0.077, 0.7934, 0.7517], ["O", 0.5515, 0.1899, 0.6298], ["O", 0.9232, 0.6393, 0.0896], ["O", 0.3917, 0.8372, 0.3757], ["O", 0.3348, 0.7011, 0.7435], ["O", 0.073, 0.851, 0.9606], ["O", 0.6928, 0.4717, 0.0708], ["O", 0.7497, 0.1573, 0.8038], ["B", 0.6594, 0.0738, 0.8406], ["O", 0.0882, 0.2538, 0.2035], ["Ga", 0.4573, 0.4173, 0.8415], ["B", 0.1062, 0.8819, 0.0678], ["Ga", 0.7491, 0.7041, 0.5784], ["O", 0.1308, 0.985, 0.105], ["O", 0.1587, 0.0536, 0.8694], ["O", 0.2544, 0.4686, 0.2337], ["O", 0.9702, 0.8375, 0.3623], ["B", 0.8641, 0.4065, 0.6003], ["O", 0.6021, 0.8768, 0.0906], ["O", 0.5929, 0.5578, 0.3938], ["O", 0.4247, 0.2425, 0.4451], ["O", 0.0511, 0.2386, 0.011], ["O", 0.4527, 0.6146, 0.6066], ["O", 0.551, 0.4886, 0.9346], ["Ga", 0.7308, 0.5904, 0.3322], ["O", 0.7442, 0.4685, 0.8702], ["O", 0.7459, 0.7432, 0.775], ["O", 0.5469, 0.3669, 0.5371], ["B", 0.0025, 0.2952, 0.9139], ["B", 0.0382, 0.8143, 0.4513], ["O", 0.9324, 0.4819, 0.6615], ["O", 0.0936, 0.7109, 0.4652], ["B", 0.6542, 0.9119, 0.5042], ["O", 0.7459, 0.8545, 0.2184], ["O", 0.0041, 0.3844, 0.3254], ["O", 0.7175, 0.9625, 0.8553], ["O", 0.8589, 0.5085, 0.3041], ["Ga", 0.5622, 0.53, 0.5435], ["B", 0.4954, 0.8852, 0.3795], ["B", 0.0729, 0.2944, 0.3129], ["O", 0.6077, 0.1166, 0.9381], ["Ga", 0.1597, 0.1074, 0.0177], ["B", 0.5015, 0.1101, 0.6985], ["B", 0.3241, 0.2827, 0.9925], ["B", 0.846, 0.1534, 0.8712], ["O", 0.3844, 0.2974, 0.8973], ["O", 0.5401, 0.9138, 0.4831], ["O", 0.5824, 0.2223, 0.102], ["Ga", 0.4809, 0.5554, 0.2852], ["B", 0.1771, 0.1423, 0.4239], ["O", 0.2905, 0.1773, 0.0208], ["O", 0.5769, 0.038, 0.7527], ["B", 0.6278, 0.8821, 0.2009], ["O", 0.8796, 0.0619, 0.9283], ["O", 0.1286, 0.6135, 0.9097], ["O", 0.6575, 0.6222, 0.1982], ["O", 0.9221, 0.6389, 0.8516], ["O", 0.4475, 0.4416, 0.1728], ["B", 0.5146, 0.3113, 0.4319], ["Ga", 0.0266, 0.5144, 0.8042], ["O", 0.1186, 0.5768, 0.6897], ["O", 0.2007, 0.5522, 0.4095], ["O", 0.6604, 0.3114, 0.94], ["Ga", 0.9663, 0.5314, 0.1877], ["O", 0.1154, 0.067, 0.4834], ["O", 0.9116, 0.925, 0.7904], ["Ga", 0.1827, 0.6862, 0.782], ["Ga", 0.9138, 0.7713, 0.7538], ["Ga", 0.638, 0.8662, 0.7554], ["O", 0.9026, 0.7166, 0.6094], ["O", 0.3673, 0.5051, 0.7564], ["O", 0.5036, 0.8009, 0.7784], ["O", 0.9004, 0.2562, 0.8742], ["O", 0.3172, 0.8855, 0.8049], ["O", 0.7953, 0.3328, 0.6525]]}, "structure_after_r2scan": {"lattice_angstrom": [[11.679, 0.288, 0.104], [0.288, 11.641, 0.172], [0.104, 0.172, 12.04]], "sites_fractional": [["O", 0.7622, 0.7206, 0.4302], ["O", 0.4081, 0.6853, 0.2353], ["O", 0.1432, 0.0079, 0.6746], ["O", 0.687, 0.5694, 0.615], ["B", 0.5551, 0.3045, 0.6317], ["Ga", 0.7769, 0.7745, 0.0738], ["B", 0.1132, 0.9894, 0.5659], ["B", 0.6785, 0.5636, 0.0913], ["O", 0.9989, 0.5554, 0.442], ["O", 0.673, 0.86, 0.6044], ["Ga", 0.2685, 0.0412, 0.7662], ["Ga", 0.7285, 0.3233, 0.7829], ["Ga", 0.0687, 0.9386, 0.8126], ["O", 0.8613, 0.8347, 0.9584], ["O", 0.5852, 0.3339, 0.339], ["O", 0.2891, 0.1234, 0.3997], ["O", 0.0709, 0.8868, 0.5446], ["B", 0.3848, 0.6034, 0.6972], ["B", 0.1005, 0.6107, 0.393], ["B", 0.3725, 0.1952, 0.3611], ["O", 0.3819, 0.118, 0.7052], ["Ga", 0.0108, 0.6027, 0.5854], ["B", 0.6111, 0.2082, 0.9972], ["B", 0.3482, 0.7669, 0.2907], ["O", 0.002, 0.4264, 0.0961], ["B", 0.3327, 0.4282, 0.1529], ["B", 0.654, 0.4278, 0.9562], ["B", 0.2831, 0.4972, 0.3405], ["O", 0.391, 0.4814, 0.3776], ["O", 0.708, 0.6458, 0.0096], ["O", 0.2944, 0.374, 0.0642], ["O", 0.8692, 0.4092, 0.4821], ["O", 0.57, 0.9007, 0.2758], ["B", 0.8365, 0.9389, 0.8913], ["O", 0.2291, 0.7767, 0.2838], ["Ga", 0.5193, 0.2924, 0.21], ["O", 0.1074, 0.78, 0.1284], ["O", 0.5718, 0.3606, 0.7279], ["B", 0.0442, 0.3186, 0.1114], ["Ga", 0.7511, 0.6101, 0.8623], ["O", 0.3937, 0.2138, 0.2532], ["O", 0.1239, 0.2524, 0.3981], ["O", 0.0483, 0.3706, 0.8659], ["B", 0.9315, 0.4655, 0.3982], ["B", 0.1416, 0.7357, 0.2292], ["Ga", 0.8247, 0.8541, 0.3699], ["B", 0.3833, 0.8091, 0.7766], ["O", 0.0785, 0.6439, 0.2728], ["Ga", 0.0079, 0.7093, 0.9782], ["O", 0.7346, 0.9607, 0.4407], ["O", 0.073, 0.7904, 0.7577], ["O", 0.5507, 0.19, 0.6304], ["O", 0.9154, 0.6631, 0.0976], ["O", 0.3943, 0.8446, 0.3592], ["O", 0.3263, 0.7075, 0.7426], ["O", 0.0823, 0.8571, 0.9582], ["O", 0.6833, 0.4514, 0.0682], ["O", 0.747, 0.1488, 0.8073], ["B", 0.6546, 0.0667, 0.8472], ["O", 0.0879, 0.2629, 0.2037], ["Ga", 0.4598, 0.4204, 0.8396], ["B", 0.1136, 0.882, 0.0644], ["Ga", 0.7443, 0.7067, 0.5878], ["O", 0.137, 0.984, 0.1031], ["O", 0.1458, 0.0663, 0.8678], ["O", 0.2556, 0.4712, 0.2304], ["O", 0.978, 0.8494, 0.3729], ["B", 0.8646, 0.4066, 0.5975], ["O", 0.6375, 0.8585, 0.0899], ["O", 0.5873, 0.5741, 0.3953], ["O", 0.4327, 0.2439, 0.4444], ["O", 0.0399, 0.2404, 0.0198], ["O", 0.4415, 0.6167, 0.6024], ["O", 0.5572, 0.4962, 0.9197], ["Ga", 0.724, 0.6096, 0.3337], ["O", 0.7529, 0.4539, 0.8706], ["O", 0.7379, 0.7385, 0.7694], ["O", 0.5494, 0.3698, 0.5326], ["B", 0.9944, 0.2874, 0.9171], ["B", 0.0478, 0.8185, 0.4582], ["O", 0.9306, 0.4798, 0.6585], ["O", 0.1018, 0.7091, 0.469], ["B", 0.6482, 0.9183, 0.5014], ["O", 0.7658, 0.8318, 0.2296], ["O", 0.0083, 0.4037, 0.3201], ["O", 0.7134, 0.9515, 0.8604], ["O", 0.8566, 0.5263, 0.3065], ["Ga", 0.5607, 0.5363, 0.5413], ["B", 0.5003, 0.8868, 0.3663], ["B", 0.075, 0.3056, 0.3096], ["O", 0.6018, 0.1085, 0.9434], ["Ga", 0.1586, 0.1091, 0.0151], ["B", 0.4964, 0.1144, 0.7015], ["B", 0.3268, 0.2842, 0.9933], ["B", 0.8416, 0.1412, 0.877], ["O", 0.3941, 0.299, 0.9022], ["O", 0.5355, 0.9161, 0.4702], ["O", 0.592, 0.2131, 0.1061], ["Ga", 0.4892, 0.5539, 0.2754], ["B", 0.1789, 0.1485, 0.4265], ["O", 0.2887, 0.1781, 0.0167], ["O", 0.5705, 0.038, 0.7605], ["B", 0.6492, 0.8687, 0.1986], ["O", 0.871, 0.0466, 0.9383], ["O", 0.1197, 0.6091, 0.9168], ["O", 0.6479, 0.6022, 0.1957], ["O", 0.9138, 0.6311, 0.8506], ["O", 0.4514, 0.4403, 0.1659], ["B", 0.5193, 0.316, 0.4291], ["Ga", 0.0167, 0.5081, 0.8035], ["O", 0.1168, 0.5703, 0.6958], ["O", 0.1995, 0.5406, 0.4082], ["O", 0.6502, 0.3035, 0.9349], ["Ga", 0.9692, 0.5429, 0.1931], ["O", 0.1168, 0.0732, 0.4866], ["O", 0.9069, 0.9279, 0.7877], ["Ga", 0.1788, 0.6748, 0.7895], ["Ga", 0.91, 0.7713, 0.7534], ["Ga", 0.6286, 0.8683, 0.757], ["O", 0.9013, 0.7215, 0.611], ["O", 0.3605, 0.5094, 0.7583], ["O", 0.4967, 0.7973, 0.7765], ["O", 0.8976, 0.2425, 0.8759], ["O", 0.3093, 0.8936, 0.8097], ["O", 0.7993, 0.328, 0.6493]]}, "run_times": ["r²SCAN and HSE06 on the channel's crystal in our DFT code (8 atoms): 52 s on 16 vCPUs (AMD EPYC).", "melt, quench and vibrations of the glass with PET-MAD, 6 runs (125 atoms): 2,158 to 3,386 s each on 4 vCPUs (AMD EPYC).", "r²SCAN relaxation of the glass in our DFT code, 6 runs (125 atoms): 205 to 811 s each on 16 vCPUs (AMD EPYC, Intel Xeon).", "levels of the glass in our DFT code, once with HSE06 and twice with dielectric-dependent PBE0, 6 runs (125 atoms): 286 to 542 s each on 16 vCPUs (AMD EPYC).", "melt and quench of the insulator on the channel with PET-MAD, 10 runs (295 atoms): 752 to 2,390 s each on 16 vCPUs (AMD EPYC, Intel Xeon).", "r²SCAN relaxation of the stack in our DFT code, 10 runs (295 atoms): 322 to 538 s each on 16 vCPUs (AMD EPYC, Intel Xeon)."]}